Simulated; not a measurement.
{"material": "amorphous Ti₆₁La₃₁Si₈ oxide", "family": "optical oxide films and glasses", "design": {"base": "Ti", "second": "La", "second_percent": 31, "third": "Si", "third_percent": 8, "fourth": null, "fourth_percent": 0}, "nominal_atomic_percent": {"La": 10.9, "O": 64.85, "Si": 2.81, "Ti": 21.44}, "method": "One cell of this glass, which learned potentials quenched from the melt and DFT then relaxed. One cell's values scatter about the glass's. Springs kept the hot anions from pairing. So fast a quench leaves more disorder than a real glass has, and the composition may really crystallise or unmix. VASP then calculated the cells in r²SCAN+rVV10 at one k-point, without spin. A cell counts as relaxed if no force is over 0.15 eV/Å. A learned potential proposes how the ions follow a strain or a field, and directions in which it slides are pinned. That can leave one cell's modulus a fifth too high. The moduli are Voigt's averages, an upper bound. Neighbours are counted within 1.32 times the cation's usual distance to its three nearest anions, and their means are over the cations. The mean bond length averages each kind of bond's median. The formation energy is from the elements' crystals and molecules, whose runs had their own cutoff and k-meshes, with no correction. The electrons' responses are plain r²SCAN's. The spectrum is of independent electrons on a finer mesh, with the empty bands raised by HSE06's shift. Tauc's line is fitted where α is 30,000 to 200,000 per cm, and no gap is given where it ends well below the cells' lowest transitions. The index is at 633 nm, from ε∞ in a finite field, with that spectrum's dispersion.", "check_against_measurements": {"summary": "Against measurements on dense films and bulk glasses of oxides and oxynitrides, this method's mean error, and its root-mean-square error in a change, were: density 1% low and 5% (45 cases); Young's modulus 18% low and 21% (29 cases); index 1% high and 3% (34 cases); dielectric constant κ 3% low and 37% (76 cases); Tauc gap 13% low and 23% (31 cases, and 1 with no value). Over amorphous materials of all sorts, they were 1% high and 2% for 50 bond lengths, and 1% high and 13% for 53 coordination numbers. No formation energy or thermal conductivity was compared.", "properties": {"density": {"bar": "met", "least_change_taken_as_resolved": "12%"}, "Young's modulus": {"bar": "missed, with an error in a change of 21% (23% among films), against a bar of 11% and 64% for predicting no change", "least_change_taken_as_resolved": "26%"}, "refractive index": {"bar": "missed, with an error in a change of 4.1% among films, against a bar of 3.5% and 19% for predicting no change", "least_change_taken_as_resolved": "7%"}, "dielectric constant κ": {"bar": "missed, with an error in a change of 37% (45% among films), against a bar of 15% and 90% for predicting no change", "least_change_taken_as_resolved": "57%"}, "Tauc gap": {"bar": "missed, with an error in a change of 23%, against a bar of 9% and 39% for predicting no change", "least_change_taken_as_resolved": "26%"}, "mean bond length": {"bar": "missed, with an error in a change of 2.7% among films, against a bar of 2% and 22% for predicting no change", "least_change_taken_as_resolved": "4%"}, "mean coordination number": {"bar": "missed, with an error in a change of 13% (15% among films), against a bar of 10% and 69% for predicting no change", "least_change_taken_as_resolved": "17%"}}}, "known_limit": "In the comparison with measurements, five of nine films with much La or Zr had a calculated κ of 1.6 to 1.8 times the measured one, though two of LaLuO₃ had a third too little. So a rise in κ that comes from adding either may not be real.", "atoms_in_the_cell": {"La": 10, "O": 63, "Si": 3, "Ti": 21}, "density_g_per_cm3": 4.486, "youngs_modulus_gpa": 94.535, "mean_coordination": 5.765, "mean_bond_length_angstrom": 2.111, "formation_energy_ev_per_atom": -3.461, "static_dielectric_constant": 20.212, "refractive_index": 2.119, "tauc_gap_ev": 4.62, "bulk_modulus_gpa": 94.803, "shear_modulus_gpa": 35.438, "electronic_dielectric_constant": 4.298, "hse06_gap_between_levels_at_gamma_ev": 4.448, "failures": [], "structure_from_the_learned_potential": {"cubic_cell_side_angstrom": 10.907, "positions_angstrom": {"La": [[1.738, 8.541, 5.347], [0.893, 7.891, 1.65], [4.331, 5.679, 2.52], [10.517, 0.762, 7.524], [7.112, 6.477, 5.754], [9.023, 7.629, 9.28], [5.586, 5.415, 9.5], [10.085, 0.687, 3.519], [0.409, 4.228, 1.076], [3.922, 2.005, 4.606]], "O": [[4.905, 7.73, 1.07], [8.9, 7.523, 6.982], [2.572, 6.365, 5.301], [5.271, 5.501, 4.728], [1.887, 1.392, 3.304], [2.36, 10.397, 1.247], [7.203, 3.284, 9.43], [0.363, 6.927, 4.148], [3.615, 10.407, 3.591], [3.052, 4.195, 4.128], [7.112, 1.715, 1.314], [5.678, 10.179, 1.322], [7.833, 9.738, 10.453], [1.932, 2.679, 0.33], [4.103, 9.523, 9.001], [5.688, 2.911, 3.408], [3.624, 1.127, 7.2], [0.558, 4.589, 5.904], [6.773, 4.967, 2.114], [0.659, 0.083, 9.569], [8.244, 1.489, 7.727], [4.297, 3.325, 9.167], [8.18, 5.629, 10.409], [10.379, 8.873, 0.01], [5.686, 0.355, 5.045], [3.946, 8.957, 6.281], [0.146, 3.933, 3.482], [10.594, 1.979, 5.415], [5.908, 0.683, 10.059], [3.504, 6.809, 9.512], [6.434, 7.679, 9.569], [4.275, 4.464, 0.571], [4.684, 6.448, 7.218], [8.734, 9.883, 8.026], [1.979, 7.81, 7.799], [8.559, 2.735, 3.851], [1.137, 2.524, 7.779], [6.994, 5.119, 7.602], [3.169, 1.185, 9.731], [8.476, 0.056, 5.415], [8.975, 5.439, 4.593], [10.693, 9.665, 6.095], [0.935, 6.318, 10.77], [0.974, 9.835, 3.374], [1.816, 5.613, 2.359], [3.687, 3.614, 6.536], [5.459, 8.386, 3.73], [9.0, 10.236, 2.028], [6.163, 0.086, 7.687], [2.968, 7.955, 2.798], [8.898, 8.037, 4.376], [10.868, 0.91, 1.085], [2.003, 4.675, 8.505], [8.909, 3.755, 1.221], [9.334, 3.807, 6.925], [7.578, 7.546, 1.187], [10.134, 3.523, 9.602], [6.827, 8.861, 6.034], [10.802, 6.024, 8.324], [8.865, 1.068, 10.133], [9.733, 6.391, 2.231], [6.636, 2.704, 6.209], [4.512, 1.654, 1.174]], "Si": [[9.684, 6.705, 3.875], [5.847, 0.813, 0.799], [2.192, 10.802, 2.848]], "Ti": [[0.181, 4.329, 7.726], [3.735, 2.838, 10.906], [3.764, 7.953, 8.059], [8.684, 2.946, 10.438], [4.388, 8.971, 2.39], [2.959, 2.73, 7.961], [1.673, 6.339, 9.122], [8.936, 9.079, 6.066], [4.463, 0.307, 8.693], [9.945, 3.593, 4.993], [6.428, 8.524, 0.254], [8.166, 5.783, 1.26], [1.503, 0.747, 0.006], [7.616, 0.082, 9.004], [7.641, 3.424, 7.576], [7.066, 0.908, 6.206], [1.477, 5.115, 4.141], [9.552, 10.462, 0.412], [7.219, 3.119, 2.625], [3.933, 5.342, 5.885], [5.361, 9.46, 5.244]]}}, "structure_relaxed_by_dft": {"cubic_cell_side_angstrom": 10.888, "positions_angstrom": {"La": [[1.739, 8.523, 5.342], [0.91, 7.878, 1.652], [4.324, 5.641, 2.542], [10.462, 0.792, 7.498], [7.09, 6.499, 5.733], [9.035, 7.617, 9.271], [5.58, 5.395, 9.505], [10.088, 0.641, 3.537], [0.401, 4.24, 1.064], [3.914, 1.993, 4.588]], "O": [[4.944, 7.676, 1.094], [8.923, 7.509, 6.965], [2.589, 6.349, 5.267], [5.281, 5.467, 4.728], [1.903, 1.379, 3.289], [2.334, 10.38, 1.198], [7.173, 3.294, 9.424], [0.363, 6.916, 4.153], [3.64, 10.377, 3.537], [3.041, 4.171, 4.123], [7.083, 1.718, 1.304], [5.683, 10.146, 1.334], [7.818, 9.716, 10.423], [1.906, 2.677, 0.319], [4.089, 9.496, 9.009], [5.675, 2.908, 3.389], [3.616, 1.11, 7.172], [0.552, 4.59, 5.89], [6.767, 4.963, 2.103], [0.668, 0.1, 9.491], [8.185, 1.494, 7.737], [4.282, 3.328, 9.149], [8.191, 5.621, 10.387], [10.355, 8.886, 0.04], [5.674, 0.352, 5.036], [3.939, 8.942, 6.287], [0.133, 3.945, 3.458], [10.592, 1.983, 5.377], [5.89, 0.669, 10.042], [3.484, 6.784, 9.503], [6.428, 7.656, 9.547], [4.287, 4.441, 0.577], [4.671, 6.426, 7.208], [8.727, 9.867, 7.999], [1.97, 7.787, 7.777], [8.536, 2.734, 3.849], [1.12, 2.529, 7.745], [7.008, 5.14, 7.596], [3.154, 1.198, 9.688], [8.464, 0.091, 5.42], [8.948, 5.442, 4.595], [10.688, 9.691, 6.057], [0.892, 6.324, 10.746], [0.995, 9.803, 3.347], [1.828, 5.609, 2.355], [3.653, 3.598, 6.527], [5.493, 8.327, 3.788], [8.916, 10.239, 2.058], [6.144, 0.073, 7.669], [2.999, 7.932, 2.801], [8.873, 8.045, 4.368], [10.828, 0.892, 1.073], [1.976, 4.65, 8.528], [8.903, 3.738, 1.219], [9.323, 3.764, 6.903], [7.6, 7.545, 1.17], [10.104, 3.515, 9.567], [6.838, 8.863, 6.065], [10.78, 6.027, 8.293], [8.836, 1.064, 10.113], [9.724, 6.392, 2.23], [6.613, 2.726, 6.203], [4.474, 1.628, 1.171]], "Si": [[9.661, 6.709, 3.874], [5.821, 0.803, 0.806], [2.211, 10.775, 2.803]], "Ti": [[0.167, 4.32, 7.705], [3.715, 2.832, 10.883], [3.752, 7.924, 8.06], [8.66, 2.939, 10.421], [4.445, 8.913, 2.427], [2.942, 2.705, 7.951], [1.649, 6.328, 9.1], [8.933, 9.076, 6.083], [4.452, 0.293, 8.668], [9.922, 3.589, 4.962], [6.424, 8.5, 0.246], [8.165, 5.782, 1.257], [1.479, 0.748, 10.864], [7.585, 0.077, 8.987], [7.621, 3.445, 7.569], [7.048, 0.934, 6.191], [1.475, 5.107, 4.134], [9.49, 10.45, 0.446], [7.209, 3.12, 2.612], [3.936, 5.317, 5.879], [5.368, 9.443, 5.271]]}}, "run_times": ["melt and quench on the learned potential PET-MAD-S 1.6 (with VASP's single points, to correct its pressure), 6 runs (97 to 102 atoms): 6,515 to 10,805 s each on 4 vCPUs (AMD EPYC).", "r²SCAN+rVV10 relaxation in VASP, 6 runs (97 to 102 atoms): 587 to 2,002 s each on 16 vCPUs (AMD EPYC).", "r²SCAN response to a field in VASP, 4 runs (97 to 102 atoms): 2,626 to 3,857 s each on 16 vCPUs (AMD EPYC).", "r²SCAN+rVV10 force constants in VASP, 4 runs (97 to 102 atoms): 743 to 1,261 s each on 16 vCPUs (AMD EPYC, Intel Xeon).", "r²SCAN+rVV10 elastic constants in VASP, 6 runs (97 to 102 atoms): 1,671 to 2,525 s each on 16 vCPUs (AMD EPYC, Intel Xeon).", "HSE06 levels in VASP, 4 runs (97 to 102 atoms): 330 to 512 s each on 16 vCPUs (AMD EPYC, Intel Xeon).", "r²SCAN optical spectrum in VASP, 4 runs (97 to 102 atoms): 1,124 to 1,497 s each on 16 vCPUs (AMD EPYC, Intel Xeon)."]}